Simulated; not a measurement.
{"formula": "Ba3SrNi", "space_group": "Pm-3m", "property": "electric field gradients and quadrupole couplings", "method": {"name": "r²SCAN", "program": "dft", "known_error": "In our tests on 74 crystals, 83 quadrupole couplings of various elements lay typically 10% from the measured ones, and within 25% four times in five, though small ones can be far off."}, "notes": ["The gradients are for atoms at rest. Vzz is the tensor's principal value of largest size. A coupling is the size of eQVzz/h, for the isotope's tabulated quadrupole moment Q (Stone, IAEA, INDC(NDS)-0833, 2021)."], "caution": "The crystal's structure or ground state is in some doubt; see the notes after the results.", "values": {"sites": {"Ba": {"Vzz_1e21_V_per_m2": -5.37, "asymmetry": 0.0, "Vzz_axis": "along ⟨100⟩ (towards a neighbouring Ni)", "isotope": "137Ba", "quadrupole_coupling_size_MHz": 30.7, "highest_NQR_line_MHz": 15.3}, "Sr": {"Vzz_1e21_V_per_m2": 0.0}, "Ni": {"Vzz_1e21_V_per_m2": 0.0}}}, "structure": {"cell": {"a": 6.293}, "sites": [["Ba", "3c", 0, 0.5, 0.5], ["Sr", "1a", 0, 0, 0], ["Ni", "1b", 0.5, 0.5, 0.5]], "relaxed_in": "r²SCAN", "starting_structure": "a calculated one from the Alexandria database"}, "ground_state": {"method": "r²SCAN", "program": "dft", "energy_above_hull_meV_per_atom": 83, "magnetic_order": "none"}, "notes_on_the_results": {"notes": ["Among the atoms of Ba, Vzz lies along 3 different directions.", "The remaining notes are on the crystal's structure and ground state.", "Another structure of this formula, one from Alexandria in space group Cc, lies 38 meV per atom below the crystal."]}, "run_times": {"this_property": ["r²SCAN single point with electric field gradients, 2 runs (5 atoms): 24 s (686 k-points) and 41 s (1,458 k-points) on 4 vCPUs (Intel Xeon)."]}}